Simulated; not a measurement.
{"formula": "BaZnF4", "space_group": "Pnma", "property": "large polarons", "method": {"name": "r²SCAN, by Fröhlich's model and Feynman's solution of it, from the band masses, the Born charges and the vibrations at Γ", "program": "dft", "known_error": "In our tests on six simple semiconductors and halides, the electrons' coupling lay within 20% of the value that follows from measurements in five (listed by Devreese, arXiv:cond-mat/0004497) and was half of it in CuCl (whose measured phonon we took from memory), and holes, edges of d or f bands and compounds of Pb, Bi or Po weren't tested."}, "notes": ["Masses are in electron masses, at the polar phonons' energy from each band edge, and α is the Fröhlich coupling. The model leaves out short-range forces, which can trap a carrier whatever its α.", "Here k is in the reciprocal vectors of the cell that is given.", "The remaining notes are on the crystal's structure and ground state.", "The gap of a halide in r²SCAN is typically 25 to 35% too narrow, by our tests."], "caution": "The crystal's structure or ground state is in some doubt; see the notes after the results.", "values": {"electron_frohlich_coupling": 4.47, "electron_polaron_binding_meV": 189, "electron_polaron_mass_m_e": 1.6, "hole_frohlich_coupling": null, "hole_polaron_binding_meV": null, "hole_polaron_mass_m_e": null, "mean_longitudinal_polar_phonon_meV": 40}, "structure": {"cell": {"a": 5.762, "b": 4.24, "c": 14.495}, "sites": [["Ba", "4c", 0.2506, 0.25, 0.1029], ["Zn", "4c", 0.2178, 0.25, 0.8394], ["F", "4c", -0.0167, 0.25, 0.5732], ["F", "4c", 0.0071, 0.25, 0.9455], ["F", "4c", 0.2867, 0.25, 0.3306], ["F", "4c", 0.3947, 0.25, 0.7246]], "relaxed_in": "r²SCAN", "starting_structure": "a calculated one from the Alexandria database"}, "ground_state": {"method": "r²SCAN", "program": "dft", "energy_above_hull_meV_per_atom": 8, "magnetic_order": "none"}, "notes_on_the_results": {"notes": ["ε∞ is 2.42 and ε₀ is 11.1, and 1/ε∞ − 1/ε₀, as a mean over directions, is 0.324. The longitudinal polar modes that screen most lie between 21 and 60 meV.", "Electrons, at Γ: the conductivity mass is 0.53, and α uses ⟨√m⟩² = 0.53. Summed over the polar modes, α is 4.47, and with a mean phonon of 40 meV the length √(ħ/2mω) is 13.5 Å. The polaron is bound by 189 meV, and its mass is 1.6.", "Holes, at a point near k = (0, 0.48, 0): by our interpolation, one of their bands is flat, or curves the other way, in some direction, so no mass is given, and the model isn't applied.", "Each band within 0.12 eV of an edge is calculated out to 0.4 Å⁻¹ from it, and interpolated smoothly between the calculated directions. The conductivity mass is from the carriers' mean squared speed in those bands, by Boltzmann's weights. Their kT is set to two fifths of the phonons' energy, so that a parabolic band's current would be carried at that energy.", "For the coupling and the range of masses, a band is taken as a parabola in each direction, which understates α and the polaron's mass where it flattens further out. Where it doesn't reach the phonons' energy, the parabola is fitted where it comes nearest to that, and is rough. In the coupling, a split-off band counts by its Boltzmann factor at 300 K, or is left out if it's over 0.04 eV away and flat in some direction. A polaron's mass is the conductivity mass times the factor that Feynman's whole solution gives for the ellipsoid that best fits its band.", "The remaining notes are on the crystal's structure and ground state.", "The crystal's relaxation moved far from the starting structure.", "Another structure of this formula, a measured one (COD 2104455) in space group Cmc2_1, lies 6 meV per atom below the crystal."]}, "run_times": {"this_property": ["r²SCAN DFPT Γ-point phonons, permittivity and Born charges with their ground state (24 atoms, 24 k-points, further k-points of its own for the field's response): 2.9 min on 16 vCPUs (Intel Xeon).", "r²SCAN single point with band energies, 2 runs (24 atoms, 24 k-points): 20 s (bands at 56 k-points) and 22 s (bands at 99 k-points) on 16 vCPUs (Intel Xeon).", "r²SCAN single point with band energies, 2 runs (24 atoms, 24 k-points): 14 s (bands at 1 k-point) and 16 s (bands at 7 k-points) on 4 vCPUs (Intel Xeon).", "r²SCAN single point with band energies (24 atoms, 24 k-points, bands at 169 k-points): 49 s on 4 vCPUs (Intel Xeon).", "Together these used 62 vCPU-minutes."]}}